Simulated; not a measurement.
{"formula": "Rb5OsO6", "space_group": "C2/m", "property": "effective masses", "method": {"name": "r²SCAN without spin–orbit coupling or phonons, as the bare bands' conductivity masses, averaged over each edge's carriers at 300 K", "program": "The DFT code and BoltzTraP2 26.3.1"}, "notes": ["A carrier's mass is the harmonic mean over directions.", "The distance to the next band is the least at one k-point, among the states within 0.1 eV of the edge.", "The masses are averaged over magnetic domains.", "A density-of-states mass is that of one band with both spins which would hold as many carriers.", "Spin–orbit coupling on its heavy atoms can change the masses markedly.", "The moments are held in their order, which a real crystal may have lost at 300 K. Another order, even of nearly the same energy, can halve or double a heavy mass.", "Coordinates of k are in the reciprocal axes of the conventional cell.", "The remaining notes are on the crystal's structure and ground state.", "The magnetic orders were compared without spin–orbit coupling, which is strong on Os, and can change which is lowest.", "r²SCAN can choose the wrong magnetic order, or give one to a crystal that really has none."], "caution": "Some of these results are doubtful; see the notes after them.", "structure": {"cell": {"a": 6.639, "b": 11.376, "c": 6.432, "beta": 110.72}, "sites": [["Rb", "2a", 0, 0, 0], ["Rb", "4g", 0, 0.334, 0], ["Rb", "4h", 0, 0.1666, 0.5], ["Os", "2d", 0, 0.5, 0.5], ["O", "4i", 0.3258, 0, 0.6845], ["O", "8j", 0.179, 0.3822, 0.6837]], "relaxed_in": "r²SCAN", "starting_structure": "a calculated one, made by putting other elements into a structure from the Materials Project or the Crystallography Open Database and relaxing it with the learned potential PET-OMat"}, "values": {"electron_mass_mₑ": 3.0, "electron_masses_by_direction_mₑ": {"along [101]": 1.4, "along b": 6.2, "at 3° from [10−1]": 9.0}, "electron_density_of_states_mass_mₑ": 3.1, "effective_density_of_conduction_states_at_300_K_per_cm3": 1.4e+20, "conduction_bottom_at": "near k = (0.23, 0.83, −0.23)", "distance_to_the_next_conduction_band_of_its_spin_eV": 0.06, "distance_to_the_conduction_bottom_of_the_other_spin_eV": 0.21, "hole_mass_mₑ": 10, "hole_masses_by_direction_mₑ": {"at 4° from [101]": 6.6, "at 2° from [10−1]": 12, "along b": 17}, "hole_density_of_states_mass_mₑ": 11, "effective_density_of_valence_states_at_300_K_per_cm3": 8.6e+20, "valence_top_at": "zone-boundary point k = (0.5, 0.5, 0)", "distance_to_the_next_valence_band_of_its_spin_eV": 1.68, "distance_to_the_valence_top_of_the_other_spin_eV": 1.45}, "ground_state": {"method": "r²SCAN", "program": "dft", "energy_above_hull_meV_per_atom": 0, "magnetic_order": "ferromagnetic", "kind_of_order_is_decided_in_this_method": false}, "notes_on_the_results": {"notes": ["HSE06 puts the conduction bottom at zone-boundary point k = (0, 1, 0), so the electrons' masses may differ from these.", "The gap of these bands, 0.14 eV, is well under HSE06's, 1.32, but HSE06 can overstate the gaps of such compounds, so either may be the nearer.", "The real crystal may be a metal, without these band edges.", "The remaining notes are on the crystal's structure and ground state.", "A distortion to a lower symmetry strains the crystal by up to 0.3% and shifts atoms by up to 0.03 Å, which is averaged out in the structure that is given.", "Without a U, the gap in r²SCAN of a compound with moments on an open d shell can be several times too narrow."], "on_the_method": {"known_error": "We have no test on magnets or on bands as narrow as its electrons' and holes', whose masses depend strongly on the functional, and whose real carriers often hop as small polarons."}}, "run_times": {"this_property": ["r²SCAN single point with band energies, 6 runs (12 atoms, 210 k-points, spin-polarised): from 14 s (bands at 2 k-points) to 63 s (bands at 179 k-points) on 16 vCPUs, summing to 3.4 min.", "BoltzTraP2, band interpolation and Boltzmann transport (12 atoms, 5 bands, 585 irreducible k-points): 12 s on 4 vCPUs (AMD EPYC).", "Together these used 56 vCPU-minutes."]}}